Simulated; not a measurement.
{"material": "amorphous SiO₂/largely crystalline HfO₂ with an oxide layer of 50% Ag and 50% Sr, at 10.9×10¹⁴ cations/cm²", "family": "thinner and thicker dipole layers between amorphous silica and largely crystalline hafnia", "design": {"dopant": "Ag", "codopant": "Sr", "share": 50, "cations": 12}, "added_cations_1e14_per_cm2": {"Ag": 5.44, "Sr": 5.44}, "method": "Learned potentials made this structure. NEP89 quenched the two films, and PET-MAD relaxed them, and then, with every mass set to 25 u, melted the middle of the stack at 5000 K, held it at 3200 K for 4.5 ps, cooled it to 1400 K in 9 ps and then to 100 K, and relaxed it. r²SCAN at 500 eV (PAW, Γ point, dipole correction) then relaxed it for up to 12 steps, towards 0.12 eV/Å. Atoms tagged 0 stayed where the potentials put them, and those tagged 2 moved as one body. The undoped stacks' and crystalline oxides' values were calculated beforehand in the DFT code, with the same PAW files. A threshold shift is the vacuum step of a blank, which is the same stack with a layer of HfO₂, less this stack's. The blank's layer has as many cations as this one. What HSE06 adds to the blank is taken from a blank with eight. No cell was tested for whether bonds still join the silica to the hafnia.", "check_against_measurements": "At this dose the method failed its check. With La, Al and Y, mean shifts from the blank were 0.37 V off, where predicting no shift gives 0.29, though the three came out in the measured order. From the stack with no layer, which wasn't the check's zero, they were 0.20 V off. The measured values were interpolated or scaled from other doses, and the other elements and quantities are unchecked at this one. No measured shift was compared for Ag. Measured with Sr alone, in other stacks: the most negative of five caps of unknown dose (Kirsch et al., Applied Physics Letters, 2008), whose shifts were 0.25 to 0.6 V in size (Sivasubramani et al., VLSI Symposium 2007).", "limits": "There is no silicon channel, gate metal or fixed charge, and the layer was put at the interface by hand. The potentials have no explicit long-range electrostatics. PET-MAD's energies favour large dipoles more than r²SCAN's do, so it probably exaggerates differences between layers. The slab's free faces can set its gap. The melt's height is fixed by an assumed volume for each oxide, which the added thickness mostly repeats.", "note": "This is one small glass. Its step scatters from glass to glass by 0.6 to 1.2 V, depending on the layer, so only the mean of many is a prediction. A state's shares are as the DFT code divides it among the atoms, and another division would give other shares.", "zero_of_the_shifts": "The blank only adds HfO₂ to HfO₂, which should shift nothing, yet its vacuum step lies 0.41 ± 0.05 V from that of the stack with no layer, for an unknown cause. So the zero of these shifts is unsure by about that much, and those from the blank were mostly more negative than the measured ones.", "threshold_shift_of_all_cells_V": {"mean": -1.502, "standard_error": 0.084, "cells": 121, "mean_from_the_stack_with_no_layer": -1.075}, "r2SCAN": {"vacuum_step_hafnia_less_silica_eV": -0.122, "slab_gap_eV": 2.903, "highest_filled_state_shares": {"O": 0.36, "Si": 0.02, "Hf": 0.0, "Sr": 0.0, "Ag": 0.62}, "lowest_empty_state_shares": {"O": 0.47, "Si": 0.05, "Hf": 0.03, "Sr": 0.07, "Ag": 0.38}, "threshold_shift_V": -1.734, "largest_force_left_eV_per_angstrom": 0.609, "dopants": {"Ag": {"effective_coordination_number": 3.04, "oxygen_bond_angstrom": 2.26, "share_of_its_oxygens_on_Si": 0.76, "share_of_its_oxygens_on_Hf": 0.24}, "Sr": {"effective_coordination_number": 5.0, "oxygen_bond_angstrom": 2.492, "share_of_its_oxygens_on_Si": 0.52, "share_of_its_oxygens_on_Hf": 0.52}}, "Si_O_Si_bridges": 42, "oxygens_on_one_Si": 12, "O_O_bonds": 0}, "structure_from_the_learned_potentials": {"cell_angstrom": [10.5, 10.5, 30.0], "elements": "O O Si O O Si O Si Si O O O Si O O O O O O O O O O Si O O O O O Si Si O Si Si O O O O Si O O O O Si Si O Si Si Si O O Si Si O Si O O O Si O O O Si O Si O O Si O O O Si O O Hf O O O Hf O Hf O O O O O O Hf O O Hf O O O O O Hf O Hf O Hf O Hf O Hf Hf O Hf Hf Hf O Hf O O Hf O O Hf O Hf O Hf O O O O O O O O Hf Hf O Hf O O O O Hf O Hf O O O Sr Sr Ag Sr Sr Ag Ag O O O O Ag O O O Ag Sr Ag O Sr O", "tags": "101110010000011110111100011001100101111000100010100000101101001000011010121221211211122112111121122211222212222121212122112212211112111222211212111111111111111111111", "positions_angstrom": [[6.375, 6.598, 10.725], [4.267, 9.809, 8.792], [3.042, 1.508, 11.551], [0.28, 3.563, 13.523], [3.774, 2.797, 12.016], [1.011, 0.326, 6.745], [6.202, 9.382, 6.871], [8.507, 0.837, 14.722], [4.406, 6.244, 7.213], [1.91, 1.123, 5.643], [3.037, 5.492, 7.604], [6.726, 3.792, 5.184], [10.164, 8.204, 6.632], [1.13, 6.574, 10.018], [8.521, 2.246, 13.924], [3.783, 0.126, 12.174], [6.664, 3.827, 9.896], [7.624, 4.59, 7.602], [2.303, 9.279, 10.468], [8.831, 7.748, 13.84], [8.579, 4.848, 13.811], [3.065, 1.274, 9.894], [8.337, 10.475, 7.862], [10.288, 6.881, 9.173], [7.386, 8.302, 8.91], [1.931, 4.135, 9.402], [7.569, 8.657, 11.699], [5.408, 3.419, 7.465], [9.9, 5.67, 8.167], [3.216, 9.132, 11.863], [7.592, 8.68, 13.422], [10.489, 1.35, 7.45], [3.357, 1.663, 6.17], [2.174, 5.366, 10.489], [8.288, 2.269, 6.53], [1.666, 5.065, 11.979], [3.684, 5.926, 10.459], [2.779, 4.383, 14.453], [7.564, 7.664, 10.415], [9.252, 4.658, 5.68], [2.946, 2.609, 7.451], [0.332, 9.541, 6.019], [6.255, 8.338, 14.246], [2.288, 4.052, 7.779], [7.985, 3.82, 6.212], [8.599, 2.178, 9.166], [7.705, 2.686, 10.514], [4.647, 9.438, 7.251], [2.796, 10.31, 9.308], [0.233, 6.815, 5.997], [1.908, 10.267, 7.969], [6.268, 4.406, 8.455], [8.918, 1.454, 7.768], [4.84, 5.424, 5.848], [1.467, 4.73, 13.623], [10.433, 8.205, 8.246], [4.515, 8.23, 11.429], [6.977, 1.572, 11.302], [7.622, 9.087, 7.525], [9.113, 7.049, 10.32], [4.16, 0.255, 6.398], [5.475, 5.844, 8.422], [9.166, 3.531, 13.163], [4.175, 7.852, 7.004], [10.364, 5.351, 6.635], [8.543, 8.26, 6.472], [1.026, 4.237, 6.778], [4.85, 6.63, 11.379], [4.806, 5.951, 12.832], [4.233, 2.712, 5.254], [1.463, 1.31, 11.818], [5.255, 3.833, 5.869], [2.402, 8.445, 13.032], [6.594, 0.76, 24.756], [6.784, 2.598, 20.666], [6.597, 4.26, 24.766], [1.343, 0.758, 24.757], [7.855, 7.526, 20.426], [2.638, 9.5, 24.388], [0.173, 2.405, 19.213], [6.452, 5.986, 20.69], [9.364, 2.508, 22.997], [5.483, 0.731, 21.017], [2.756, 0.757, 20.95], [7.835, 4.464, 20.226], [9.035, 7.76, 24.809], [6.642, 6.006, 22.804], [6.487, 2.096, 17.306], [5.519, 4.21, 21.239], [6.639, 9.51, 22.799], [1.296, 5.965, 20.715], [0.246, 0.666, 21.158], [2.594, 7.474, 20.259], [5.428, 7.811, 21.195], [6.643, 2.516, 22.802], [8.186, 9.717, 19.148], [9.513, 4.103, 19.168], [1.391, 6.004, 22.804], [2.641, 2.504, 24.39], [6.595, 7.761, 24.758], [6.801, 9.474, 20.684], [8.104, 2.268, 18.877], [7.89, 9.506, 24.383], [4.111, 9.502, 22.997], [10.477, 0.758, 23.283], [7.891, 2.506, 24.387], [5.575, 9.326, 19.108], [7.891, 6.007, 24.389], [2.639, 6.002, 24.392], [10.476, 7.757, 23.283], [3.784, 7.754, 24.814], [4.194, 0.757, 19.295], [3.789, 4.252, 24.816], [8.757, 7.732, 17.379], [5.225, 7.754, 23.286], [0.198, 7.862, 21.135], [4.113, 6.004, 23.004], [9.377, 0.776, 19.677], [1.342, 7.754, 24.759], [10.48, 4.257, 23.287], [4.118, 7.591, 17.073], [1.665, 9.509, 20.628], [9.035, 0.754, 24.808], [9.362, 9.508, 22.991], [2.989, 9.628, 19.031], [3.783, 0.749, 24.81], [1.393, 2.514, 22.803], [2.876, 2.194, 18.88], [0.127, 4.2, 21.139], [5.605, 3.472, 16.328], [4.184, 7.87, 19.002], [5.23, 4.256, 23.291], [0.911, 6.124, 14.24], [1.732, 2.539, 20.548], [7.991, 0.867, 21.079], [4.115, 2.506, 23.003], [1.389, 9.505, 22.8], [9.038, 4.255, 24.81], [5.224, 0.754, 23.284], [0.233, 9.574, 19.101], [9.386, 7.912, 19.199], [1.346, 4.257, 24.765], [5.545, 2.548, 19.113], [9.363, 6.007, 23.0], [6.525, 9.064, 16.763], [9.43, 6.144, 15.698], [10.195, 2.521, 16.394], [4.012, 4.246, 18.227], [3.562, 7.056, 14.737], [5.871, 10.397, 10.61], [6.846, 5.86, 13.445], [2.504, 4.453, 20.21], [5.278, 6.122, 19.123], [8.046, 10.23, 13.672], [10.386, 6.03, 19.201], [0.123, 10.094, 17.068], [9.409, 4.284, 17.238], [8.849, 3.413, 11.522], [10.038, 0.557, 15.301], [0.33, 2.489, 10.35], [0.228, 7.58, 12.463], [0.774, 0.822, 13.654], [5.146, 0.69, 17.392], [4.887, 3.475, 13.892], [7.55, 0.861, 16.018]]}, "structure_after_r2SCAN": {"cell_angstrom": [10.5, 10.5, 30.0], "elements": "O O Si O O Si O Si Si O O O Si O O O O O O O O O O Si O O O O O Si Si O Si Si O O O O Si O O O O Si Si O Si Si Si O O Si Si O Si O O O Si O O O Si O Si O O Si O O O Si O O Hf O O O Hf O Hf O O O O O O Hf O O Hf O O O O O Hf O Hf O Hf O Hf O Hf Hf O Hf Hf Hf O Hf O O Hf O O Hf O Hf O Hf O O O O O O O O Hf Hf O Hf O O O O Hf O Hf O O O Sr Sr Ag Sr Sr Ag Ag O O O O Ag O O O Ag Sr Ag O Sr O", "tags": "101110010000011110111100011001100101111000100010100000101101001000011010121221211211122112111121122211222212222121212122112212211112111222211212111111111111111111111", "positions_angstrom": [[6.36, 6.703, 10.775], [4.267, 9.809, 8.792], [2.769, 1.417, 11.541], [0.027, 3.593, 13.454], [3.358, 2.785, 11.997], [1.011, 0.326, 6.745], [6.202, 9.382, 6.871], [8.145, 1.306, 14.536], [4.406, 6.244, 7.213], [1.91, 1.123, 5.643], [3.037, 5.492, 7.604], [6.726, 3.792, 5.184], [10.164, 8.204, 6.632], [1.121, 6.557, 10.016], [7.984, 2.787, 13.84], [3.544, 0.084, 12.226], [6.63, 3.861, 9.896], [7.624, 4.59, 7.602], [2.275, 9.199, 10.381], [9.073, 8.355, 13.971], [8.626, 5.354, 13.318], [3.008, 1.231, 9.908], [8.337, 10.475, 7.862], [10.288, 6.881, 9.173], [7.386, 8.302, 8.91], [1.94, 4.142, 9.402], [7.784, 8.718, 11.666], [5.408, 3.419, 7.465], [9.9, 5.67, 8.167], [3.051, 9.073, 11.836], [7.767, 9.05, 13.354], [10.489, 1.35, 7.45], [3.357, 1.663, 6.17], [2.163, 5.36, 10.512], [8.288, 2.269, 6.53], [1.587, 5.044, 11.983], [3.668, 5.938, 10.492], [2.565, 4.169, 14.456], [7.586, 7.706, 10.418], [9.252, 4.658, 5.68], [2.946, 2.609, 7.451], [0.332, 9.541, 6.019], [6.378, 8.593, 14.036], [2.288, 4.052, 7.779], [7.985, 3.82, 6.212], [8.599, 2.178, 9.166], [7.653, 2.688, 10.462], [4.647, 9.438, 7.251], [2.797, 10.275, 9.293], [0.233, 6.815, 5.997], [1.908, 10.267, 7.969], [6.268, 4.406, 8.455], [8.918, 1.454, 7.768], [4.84, 5.424, 5.848], [1.301, 4.636, 13.607], [10.433, 8.205, 8.246], [4.452, 8.256, 11.505], [6.827, 1.603, 11.183], [7.622, 9.087, 7.525], [9.086, 6.998, 10.28], [4.16, 0.255, 6.398], [5.475, 5.844, 8.422], [8.944, 3.828, 13.029], [4.175, 7.852, 7.004], [10.364, 5.351, 6.635], [8.543, 8.26, 6.472], [1.026, 4.237, 6.778], [4.835, 6.661, 11.414], [4.783, 5.916, 12.83], [4.233, 2.712, 5.254], [1.191, 1.07, 11.661], [5.255, 3.833, 5.869], [2.181, 8.308, 12.899], [5.811, 0.896, 24.257], [6.003, 2.756, 20.196], [5.814, 4.396, 24.267], [0.559, 0.894, 24.258], [7.078, 7.712, 20.03], [1.855, 9.636, 23.889], [-0.584, 2.491, 18.763], [5.712, 6.116, 20.196], [8.581, 2.644, 22.498], [4.694, 0.896, 20.523], [1.996, 0.956, 20.383], [7.061, 4.647, 19.644], [8.252, 7.896, 24.31], [5.859, 6.142, 22.306], [5.847, 2.258, 16.916], [4.769, 4.348, 20.75], [5.856, 9.646, 22.3], [0.566, 6.1, 20.216], [-0.515, 0.785, 20.682], [1.829, 7.624, 19.795], [4.626, 7.965, 20.67], [5.86, 2.652, 22.304], [7.424, 9.852, 18.659], [8.805, 4.226, 18.667], [0.607, 6.14, 22.306], [1.858, 2.64, 23.891], [5.811, 7.897, 24.259], [6.029, 9.65, 20.212], [7.367, 2.437, 18.435], [7.107, 9.642, 23.884], [3.327, 9.638, 22.498], [9.693, 0.894, 22.784], [7.108, 2.642, 23.888], [4.807, 9.557, 18.642], [7.108, 6.143, 23.891], [1.856, 6.138, 23.893], [9.693, 7.893, 22.785], [3.001, 7.89, 24.316], [3.434, 0.907, 18.732], [3.006, 4.388, 24.318], [7.918, 7.7, 17.047], [4.442, 7.89, 22.788], [-0.561, 7.978, 20.652], [3.33, 6.14, 22.505], [8.614, 0.9, 19.216], [0.559, 7.89, 24.261], [9.696, 4.393, 22.788], [3.55, 7.792, 16.692], [0.91, 9.648, 20.146], [8.252, 0.89, 24.309], [8.579, 9.644, 22.492], [2.227, 9.759, 18.545], [3.0, 0.885, 24.311], [0.61, 2.65, 22.304], [2.031, 2.312, 18.202], [-0.626, 4.329, 20.615], [5.176, 3.768, 15.99], [3.486, 8.028, 18.626], [4.447, 4.392, 22.792], [0.846, 6.054, 14.256], [0.967, 2.692, 20.053], [7.217, 1.001, 20.6], [3.332, 2.642, 22.504], [0.606, 9.641, 22.302], [8.255, 4.391, 24.312], [4.441, 0.89, 22.786], [-0.526, 9.676, 18.654], [8.613, 8.039, 18.807], [0.563, 4.393, 24.266], [4.754, 2.686, 18.651], [8.58, 6.143, 22.502], [5.967, 9.233, 16.423], [9.309, 6.345, 15.648], [11.044, 2.905, 16.468], [3.308, 4.387, 17.662], [3.207, 6.898, 14.58], [5.774, 10.279, 11.033], [6.805, 6.387, 13.77], [1.757, 4.566, 19.686], [4.512, 6.238, 18.665], [7.936, 10.677, 13.385], [9.676, 6.182, 18.698], [-0.356, 10.357, 16.687], [9.13, 4.255, 16.748], [8.771, 3.449, 11.428], [9.642, 1.198, 15.178], [0.313, 2.628, 10.333], [-0.001, 7.384, 12.437], [0.386, 0.878, 13.52], [4.441, 0.898, 16.858], [4.824, 3.512, 13.604], [7.004, 1.107, 15.666]]}, "run_times": ["melt and quench of 2 cells with the learned potential PET-MAD, 64 runs (165 atoms): 2,866 to 7,043 s each on 4 vCPUs (AMD EPYC, Intel Xeon).", "r²SCAN relaxation, 124 runs (165 atoms): 115 to 1,288 s each on 16 vCPUs (AMD EPYC, Intel Xeon).", "HSE06 single point, 4 runs (165 atoms): 513 to 999 s each on 16 vCPUs (AMD EPYC, Intel Xeon)."]}